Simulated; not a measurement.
{"formula": "CaYNiS3", "space_group": "Cmcm", "property": "electric field gradients and quadrupole couplings", "method": {"name": "r²SCAN", "program": "our DFT code", "known_error": "In our tests on 74 crystals, none a known magnet or with a U, 83 quadrupole couplings lay typically 10% from the measured ones, but small ones can be far off, and in four salts with nearly degenerate d orbitals Fe's Mössbauer splittings were mostly 1.6 to 3 times too large."}, "notes": ["The gradients are for atoms at rest. Vzz is the tensor's principal value of largest size. A coupling is the size of eQVzz/h, for the isotope's tabulated quadrupole moment Q (Stone, IAEA, INDC(NDS)-0833, 2021). A site's number counts its element's sites in the structure's order.", "The gradient at Ni is less sure than the known error says. In our repeats of gradients over 0.3 × 10²¹ V/m² that passed our other checks, our DFT code's and VASP's sizes differed by over a quarter at 17 of 48 sites of Ni and 12 of 44 of Ir, against 4% of all others.", "The gradients are those of the magnetic state, whose order, uneven filling of the orbitals or slight distortion can give a site a gradient or an asymmetry that the structure's symmetry forbids. Where it makes a site's atoms differ, the largest is given. An NQR line leaves out the hyperfine field of that order, which would split it.", "The remaining notes are on the crystal's structure and ground state.", "Without a U, r²SCAN can turn an insulating sulfide or selenide with moments into a metal, as r²SCAN did GaV₄S₈ in our tests, though most such metals had no gap in HSE06 either.", "r²SCAN can give a metal moments that are too large, or that the real one lacks, and can choose the wrong order."], "caution": "Some of these results are doubtful; see the notes after them.", "values": {"sites": {"Ca": {"Vzz_1e21_V_per_m2": -1.79, "asymmetry": 0.87, "isotope": "43Ca", "quadrupole_coupling_size_MHz": 1.77, "highest_NQR_line_MHz": 0.348}, "Y": {"Vzz_1e21_V_per_m2": 2.48, "asymmetry": 0.31}, "Ni": {"Vzz_1e21_V_per_m2": -9.07, "asymmetry": 0.49, "isotope": "61Ni", "quadrupole_coupling_size_MHz": 35.5, "highest_NQR_line_MHz": 18.5}, "S1": {"Vzz_1e21_V_per_m2": 4.76, "asymmetry": 0.19, "Vzz_axis": "along a", "isotope": "33S", "quadrupole_coupling_size_MHz": 8.0, "highest_NQR_line_MHz": 4.02}, "S2": {"Vzz_1e21_V_per_m2": 4.52, "asymmetry": 0.06, "Vzz_axis": "towards a neighbouring Ni", "isotope": "33S", "quadrupole_coupling_size_MHz": 7.58, "highest_NQR_line_MHz": 3.79}}}, "structure": {"cell": {"a": 3.819, "b": 12.56, "c": 10.201}, "sites": [["Ca", "4c", 0, 0.2456, 0.25], ["Y", "4a", 0, 0, 0], ["Ni", "4c", 0, 0.5157, 0.25], ["S", "4c", 0, 0.9144, 0.25], ["S", "8f", 0, 0.3616, 0.5824]], "relaxed_in": "r²SCAN", "starting_structure": "a calculated one from the Alexandria database"}, "ground_state": {"method": "r²SCAN", "program": "our DFT code", "energy_above_hull_meV_per_atom": 83, "magnetic_order": "ferromagnetic", "kind_of_order_is_decided_in_this_method": false}, "notes_on_the_results": {"notes": ["By Löwdin's projections, S1's p orbital along the axis of Vzz holds 1.58 electrons, and the two across it 1.64 each on average; S2's p orbital along the axis of Vzz holds 1.57 electrons, and the two across it 1.64 each on average. These counts move charge from anions to cations, so they compare only between sites with like neighbours, and to about 0.03 electron. In our tests an imbalance of under 0.2 electron followed the gradient poorly.", "At Ca, Y and Ni, a coarser mesh of k-points may change the gradient by up to a quarter, or by 0.04 × 10²¹ V/m² where it is small.", "Where the asymmetry is near 1, Vzz's sign and axis say little.", "The remaining notes are on the crystal's structure and ground state.", "The magnetic order is undecided, since the lowest states are too close to rank with confidence."]}, "run_times": {"this_property": ["Our DFT code, r²SCAN single point with electric field gradients, 2 runs (12 atoms, spin-polarised): 32 s (432 k-points) and 53 s (800 k-points) on 16 vCPUs (AMD EPYC).", "Our DFT code, r²SCAN single point (12 atoms, 432 k-points, spin-polarised): 56 s on 16 vCPUs (AMD EPYC).", "Together these used 38 vCPU-minutes."]}}